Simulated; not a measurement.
{"formula": "FeS2", "space_group": "Pnnm", "property": "point defect", "of": {"defect": "F on S's site"}, "method": {"name": "DD-RSH-CAM supercell at one k-point, with the atoms held where r²SCAN left them after a search in PBEsol, and corrected for its size", "program": "VASP 6.6.1, with our DFT code for the band gap and the permittivities, our DFT code for the step to the valence-band top, and pydefect 0.10.1 for the correction", "known_error": "Seventeen donors' levels were 0.19 eV from measured ones on average, but the six deeper than 0.1 eV were 0.4 off and the worst 1.7. Any check of this hybrid's levels against measurement, here or in the notes, used r²SCAN's step from the supercell's highest filled level to the valence-band top. None was repeated with the hybrid's own step, which is used here. That step is calculated in our DFT code, and is taken to be the same in VASP."}, "notes": ["Charges from +1 to −3 were calculated, in a supercell of 60 atoms whose images lie 9.7 Å apart. There, at one mean-value k-point, away from Γ, VASP relaxed 21 defect structures with PBEsol, and then, with r²SCAN, the best at each charge that the defect held. A relaxation stops, often at its first step in the second functional, once it is predicted to gain under 4 meV more in the first or 8 meV in the second, and that gain is counted. One that runs out of steps may have up to 50 meV left. The size correction (after Kumagai and Oba) uses a static permittivity of 16 to 20 by axis.", "Only the nearest neighbours are listed, so longer bonds may be left out.", "The remaining notes are on the crystal's structure and ground state.", "The gap in r²SCAN is typically 20 to 30% too narrow, by our tests."], "caution": "Some of these results are doubtful; see the notes after them.", "structure": {"cell": {"a": 4.431, "b": 5.401, "c": 3.379}, "sites": [["Fe", "2a", 0, 0, 0], ["S", "4g", 0.201, 0.3778, 0]], "relaxed_in": "r²SCAN", "starting_structure": "a measured one from the Crystallography Open Database"}, "values": {"host_band_gap_eV": 2.17, "stable_charges": [0, -1], "transition_levels": [{"charges": "0/-1", "above_valence_band_eV": 1.72, "below_conduction_band_eV": 0.45}]}, "ground_state": {"method": "r²SCAN", "program": "our DFT code", "energy_above_hull_meV_per_atom": 0, "magnetic_order": "none"}, "notes_on_the_results": {"notes": ["VASP then ran DD-RSH-CAM on five of the defect's structures and on the perfect cell, with the atoms held. Those are the states that were stable in r²SCAN or might become so, and the hybrid hasn't tested any other charge. The valence-band top is the perfect cell's highest level, moved by DD-RSH-CAM's own step from its k-point to the true top, and the gap of 2.2 eV is DD-RSH-CAM's by our DFT code. The step from the perfect cell's highest filled level to the valence-band top is 0.54 eV, by two DD-RSH-CAM runs in our DFT code on r²SCAN's structures: the perfect supercell at its one k-point, and the crystal's own cell on a k-mesh. Having only one k-point shifts that level, usually downwards through the exact exchange, and counting the step from it cancels that error. DD-RSH-CAM's share of exact exchange falls from 100% at short range to 7% at long range, which is the inverse of the crystal's electronic permittivity, and is half way between at 0.3 Å. Where a band edge is made of d levels whose shell isn't full, DD-RSH-CAM's gap can be far too wide: by 1 to 3 eV in the monoxides from MnO to NiO (Liu et al., 2020, J. Phys.: Condens. Matter 32, 015502). In our tests it is 0.7 eV too wide in TiO₂, whose shell is empty, and in LiCoO₂, whose cobalt has no moment, it is 6.5 eV where HSE06 gives 4.2.", "As the Fermi level rises through the gap, the defect's charge goes from 0 to −1. (0/−1) lies 1.72 eV above the valence-band top and 0.45 eV below the conduction-band bottom. No positive state was found to be stable in the gap (though the crossing (+1/0) lies only 0.08 eV inside the valence band).", "Counting from the valence-band top, the study from r²SCAN's energies, in HSE06's gap of 2.2 eV, has (+1/0) at 0.77 eV; (0/−1) at 1.39 eV. That puts (+1/0) 1.47 eV and (0/−1) 0.85 eV below HSE06's conduction-band bottom.", "At a charge of 0, with one unpaired electron and 51% of the atoms' spin on one S and one Fe, it has 3 Fe at 2.12 to 2.23 Å, where S had 1 S at 2.22 Å and 3 Fe at 2.24 Å (of which 1 S is now 2.64 Å away), and lies 0.3 Å off the site. At a charge of −1, it has 3 Fe at 2.11 to 2.21 Å, where S had 1 S at 2.22 Å and 3 Fe at 2.24 Å (of which 1 S is now 2.67 Å away), and lies 0.4 Å off the site.", "In DD-RSH-CAM some of the charge is in a band at a charge of −2, so that state is left out.", "At a charge of +1, DD-RSH-CAM leaves a force of 1.3 eV/Å, net of any in the perfect cell, on an atom of a localised state that misses being stable by 0.08 eV, so that state might gain up to some tenths of an eV by relaxing."]}, "run_times": {"this_property": ["Our DFT code, r²SCAN DFPT permittivity and Born charges with their ground state (6 atoms, 200 k-points, further k-points of its own for the field's response): 24 s on 4 vCPUs (Intel Xeon).", "Our DFT code, RPA@r²SCAN dielectric matrix at one q-point with its ground state (6 atoms, 8 k-points, 726 empty bands, 150 eV screening cutoff): 16 s on 4 vCPUs (Intel Xeon).", "Our DFT code, DD-RSH-CAM single point (6 atoms, 250 k-points): 43 s on 16 vCPUs (Intel Xeon).", "Our DFT code, DD-RSH-CAM's screened stand-in single point with band energies (6 atoms, 250 k-points, bands at 10 k-points): 2.7 min on 16 vCPUs (Intel Xeon).", "Our DFT code, r²SCAN single point (6 atoms, 120 k-points): 3 s on 4 vCPUs (Intel Xeon 6975P-C).", "Our DFT code, HSE06 single point with band energies (6 atoms, 250 k-points, bands at 10 k-points): 1.9 min on 16 vCPUs (Intel Xeon).", "Our DFT code, r²SCAN single point with band energies (6 atoms, 324 k-points, bands at 4 k-points): 12 s on 4 vCPUs (AMD EPYC 7R43).", "Our DFT code, r²SCAN DFPT Γ-point phonons, permittivity and Born charges with their ground state (6 atoms, 200 k-points, further k-points of its own for the field's response): 47 s on 4 vCPUs (Intel Xeon Platinum 8275CL).", "pydefect, finite-size charge corrections, 27 runs: 2 to 4 s each on 4 vCPUs, summing to 64 s.", "Our DFT code, DD-RSH-CAM single point of the perfect supercell for the step to the valence-band top (60 atoms, 1 k-point): 18 s on 16 vCPUs (Intel Xeon).", "Our DFT code, DD-RSH-CAM single point with band edges for the step to the valence-band top (6 atoms, 240 k-points): 8 s on 16 vCPUs (Intel Xeon).", "Its runs, timed or not, include those on the perfect crystal, and the semilocal search for the defect's structures."]}}